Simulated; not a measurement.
{"formula": "La2HfO5", "space_group": "Pnma", "property": "surface energy and band edges", "of": {"face": "(0 0 1)", "termination": "O, with La at 0.20 Å beneath it as cut"}, "method": {"name": "r²SCAN on a slab, with HSE06 for the band edges that are marked so", "program": "dft", "known_error": "In our tests on ten faces, ionisation energies were on average 0.4 eV off in HSE06 and 0.8 in r²SCAN, and up to 1.1 and 1.7 too low (MgO), and seven faces' affinities 0.3 and 0.4 eV off on average, and up to 0.9 and 1.2; the surface energy is untested."}, "notes": ["The band edges are the crystal's own, and leave out the face's states in the gap.", "The cut breaks 9.1 La–O (2.48 to 2.57 Å) and 4.5 Hf–O (2.03 Å) bonds per nm², for the two new faces together.", "The slab is bare and stoichiometric. A learned potential (PET-OMat) chose its cut and starting positions, from which r²SCAN relaxed it, with its middle held. A reconstruction may have been missed.", "The values leave out spin–orbit coupling.", "The remaining notes are on the crystal's structure and ground state.", "The gap in r²SCAN is typically 20 to 30% too narrow, by our tests."], "caution": "Some of these results are doubtful; see the notes after them.", "structure": {"cell": {"a": 11.179, "b": 3.945, "c": 11.897}, "sites": [["La", "4c", 0.1101, 0.25, 0.2212], ["La", "4c", 0.1324, 0.25, 0.5629], ["Hf", "4c", 0.179, 0.25, 0.8821], ["O", "4c", 0.0118, 0.25, 0.8403], ["O", "4c", 0.2304, 0.25, 0.046], ["O", "4c", 0.2642, 0.25, 0.3857], ["O", "4c", 0.2632, 0.25, 0.7327], ["O", "4c", 0.4966, 0.25, 0.1023]], "relaxed_in": "r²SCAN", "starting_structure": "a calculated one from the Materials Project", "slab": {"atoms": 64, "thickness_A": 23.8, "surface_cell": {"a": 3.94, "b": 11.18, "gamma": 90.0}}}, "values": {"surface_energy_J_per_m2": 1.18, "ionisation_energy_eV": 5.4, "electron_affinity_eV": 0.81, "ionisation_energy_hse06_eV": 6.06, "electron_affinity_hse06_eV": 0.49, "gap_at_face_eV": 3.68, "filled_surface_states_above_valence_top_eV": 0.56, "empty_surface_states_below_conduction_bottom_eV": 0.36, "tensile_surface_stress_averaged_over_directions_N_per_m": 1.5, "outer_atoms_move_out_from_slab_middle_A": {"O": -0.14}}, "ground_state": {"method": "r²SCAN", "program": "dft", "energy_above_hull_meV_per_atom": 30, "magnetic_order": "none"}, "notes_on_the_results": {"notes": ["The lowest of the face's empty states lies only 1.17 eV under the vacuum level, and so may reach well outside the face."]}, "run_times": {"this_property": ["The learned potential PET-OMat, first guess at the structure, which DFT may not use (32 atoms): 12 s on 4 vCPUs (AMD EPYC).", "The learned potential PET-OMat, screening and relaxations of candidate slabs, 4 runs: from 2.2 min (at most 128 atoms, 1 face) to 13 min (at most 128 atoms, 14 faces) on 16 vCPUs, summing to 24 min.", "r²SCAN relaxation in a fixed cell, 7 runs (cell with vacuum): from 24 s (64 atoms, 5 k-points, 6 steps) to 5.2 min (192 atoms, 4 k-points, 6 steps) on 16 vCPUs, summing to 12 min.", "r²SCAN relaxation in a fixed cell (64 atoms, 5 k-points, cell with vacuum, 7 steps): 93 s on 4 vCPUs (Intel Xeon 6975P-C).", "r²SCAN single point, 2 runs (cell with vacuum): 3 s (64 atoms, 12 k-points) and 5 s (128 atoms, 4 k-points) on one H100 GPU.", "r²SCAN single point, 5 runs (32 atoms): from 25 s (32 k-points) to 91 s (12 k-points, cell with vacuum) on 4 vCPUs (Intel Xeon), summing to 4.7 min.", "r²SCAN single point, 7 runs (cell with vacuum): from 22 s (64 atoms, 4 k-points) to 3.4 min (192 atoms, 4 k-points) on 16 vCPUs (Intel Xeon), summing to 11 min.", "r²SCAN single point with band energies, 4 runs (cell with vacuum): from 39 s (64 atoms, 12 k-points, bands at 21 k-points) to 5.2 min (192 atoms, 4 k-points, bands at 12 k-points) on 16 vCPUs, summing to 11 min.", "r²SCAN single point with band energies (32 atoms, 12 k-points, bands at 1 k-point): 22 s on 4 vCPUs (Intel Xeon).", "HSE06 single point with band energies (32 atoms, 12 k-points, bands at 3 k-points): 46 s on 16 vCPUs (AMD EPYC).", "HSE06 single point, 3 runs (cell with vacuum): from 78 s (32 atoms, 8 k-points) to 7.4 min (128 atoms, 2 k-points) on 16 vCPUs (Intel Xeon), summing to 12 min.", "Together these used 19 vCPU-hours and 8 s of an H100.", "These runs were for 4 cuts of its faces together."]}}